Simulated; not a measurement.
{"formula": "CaBeF4", "space_group": "I4_1/a", "property": "spin–orbit splittings at the band edges", "method": {"name": "r²SCAN with spin–orbit coupling", "program": "dft", "known_error": "In our tests on 11 semiconductors with no atom heavier than tellurium, r²SCAN's split-off energies were typically 5% under the measured ones (in Carrier and Wei, arXiv:cond-mat/0403409), while its gaps are usually too narrow, and its spin splittings have had only one test against measurement (Sakano et al., arXiv:1205.3005)."}, "notes": ["The bands, and so the gap, were made self-consistent with spin–orbit coupling, with no atom moved.", "The crystal has an inversion, which with time reversal keeps every level twofold, so no band's spins are split.", "Coordinates of k are in the reciprocal axes of the conventional cell.", "The remaining notes are on the crystal's structure and ground state.", "The gap of a halide in r²SCAN is typically 25 to 35% too narrow, by our tests."], "values": {"r²SCAN_gap_without_the_coupling_eV": 9.06, "r²SCAN_gap_with_the_coupling_eV": 9.06, "valence_top_at": "near k = (0.08, 0.19, 0.02)", "conduction_bottom_at": "Γ", "valence_spin_splitting_meV": 0, "valence_spin_splitting_coefficient_α_eV_Å": 0, "conduction_spin_splitting_meV": 0, "conduction_spin_splitting_coefficient_α_eV_Å": 0}, "structure": {"origin_choice": 2, "cell": {"a": 4.834, "c": 11.098}, "sites": [["Ca", "4a", 0, 0.25, 0.125], ["Be", "4b", 0, 0.25, 0.625], ["F", "16f", 0.1255, 0.0052, 0.6993]], "relaxed_in": "r²SCAN", "starting_structure": "a calculated one, made by putting other elements into a structure from the Materials Project or the Crystallography Open Database and relaxing it with the learned potential PET-OMat"}, "ground_state": {"method": "r²SCAN", "program": "dft", "energy_above_hull_meV_per_atom": 12, "magnetic_order": "none"}, "notes_on_the_results": {"notes": ["Without the coupling, neither edge is a threefold level that lies clear of the other bands, so no split-off energy is given.", "The remaining notes are on the crystal's structure and ground state.", "The crystal lies 12 meV per atom above another structure of this formula, one from OQMD in space group I4_1/amd."]}, "run_times": {"this_property": ["r²SCAN+SOC single point with band energies (12 atoms, 75 k-points, with a search for the band edges over many further k-points): 14 s on 16 vCPUs (Intel Xeon)."]}}